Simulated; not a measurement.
{"formula": "PbCPH6Br3", "space_group": "Pm", "property": "relaxed structure and formation energy", "method": {"name": "r²SCAN+rVV10", "program": "dft", "known_error": "On molecular and organic crystals with hydrogen in our tests, none with a Hubbard U, it put 14 formation energies 0.1 eV per atom below their measured enthalpies, and made volumes 5% too small, on average. Its competing phases and elements may have used any of our builds. Put on one zero, their energies agreed within 0.13 meV per atom in nine of ten, but about one magnetic run in fifty ended in another state."}, "notes": ["A learned potential took the relaxation's first steps, and DFT finished it. No distortion of lower symmetry was looked for, except any that an order of spins or orbitals brings, so the crystal may be unstable against one.", "The values with spin–orbit coupling rest on a further run, with no atom moved. All the others leave it out. In our tests on four compounds of Pb, formation energies lay 0.12 eV per atom below measured enthalpies on average without the coupling, and 0.03 below with it.", "The hull is built from a list of measured and predicted phases of these elements, in the same method. Most of those were relaxed by a learned potential and then loosely by DFT, which in a few left the potential's cell as it was.", "Without spin–orbit coupling, which lowers free atoms of Tl, Pb, Bi and Po, the cohesive energy is too high.", "The formation energy leaves out zero-point energy, which matters with so much hydrogen.", "A label such as H1 counts that element's sites, in the structure's order.", "Our list of phases has no other structure of this formula, so none was compared.", "Without spin–orbit coupling, the gap in r²SCAN+rVV10 of a halide of Tl or Pb is typically about 10% too narrow.", "With spin–orbit coupling a gap in r²SCAN+rVV10 is usually too narrow, so it needn't be nearer the real one than the gap without."], "values": {"formation_energy_eV_per_atom": -0.454, "energy_above_hull_meV_per_atom": 3, "cohesive_energy_eV_per_atom": 3.19, "band_gap_eV": 2.16, "gap_is_direct": true, "least_direct_gap_eV": 2.16, "density_g_per_cm3": 3.82, "volume_Å3_per_atom": 17.95, "magnetic_order": "none", "formation_energy_with_spin_orbit_eV_per_atom": -0.431, "band_gap_with_spin_orbit_eV": 1.0, "least_direct_gap_with_spin_orbit_eV": 1.0, "dimensions_of_bonding": 3, "is_polar": true, "nearest_neighbours_Å": {"C–H": 1.09, "P–H": 1.4, "H–Br": 2.58, "Pb–Br": 2.93}, "neighbours": {"Pb": "6 Br at 2.93 to 3.08 Å [PbBr₆ octahedron, angles 83 to 102°]", "C": "3 H at 1.09 Å and 1 P at 1.78 Å", "P": "3 H at 1.40 Å and 1 C at 1.78 Å", "H1 and H3": "1 C at 1.09 Å", "H2 and H4": "1 P at 1.40 Å", "Br1": "2 H at 2.58 Å (94° apart) and 2 Pb at 2.97 and 3.00 Å (Pb–Br–Pb 175°)", "Br2 and Br3": "2 Pb at 2.93 to 3.08 Å (172 to 174° apart)"}, "lowest_mixture_of_other_formulas": [{"formula": "PH4Br", "space_group": "P4/nmm", "share_of_atoms": 0.375, "formation_energy_eV_per_atom": -0.229, "structure_is_from": "the Materials Project"}, {"formula": "C4H12PBr", "space_group": "P6_3mc", "share_of_atoms": 0.375, "formation_energy_eV_per_atom": -0.288}, {"formula": "PbBr2", "space_group": "Pnma", "share_of_atoms": 0.25, "formation_energy_eV_per_atom": -1.055, "structure_is_from": "the Materials Project"}], "energy_above_that_mixture_meV_per_atom": 3}, "structure": {"cell": {"a": 5.966, "b": 6.052, "c": 5.995, "beta": 95.6}, "sites": [["Pb", "1a", 0, 0, 0], ["C", "1b", 0.387, 0.5, 0.5996], ["P", "1b", 0.5944, 0.5, 0.405], ["H", "1b", 0.2211, 0.5, 0.5058], ["H", "1b", 0.8104, 0.5, 0.518], ["H", "2c", 0.4077, 0.3523, 0.7038], ["H", "2c", 0.5726, 0.3126, 0.2667], ["Br", "1a", 0.5, 0, -0.0234], ["Br", "1a", 0.9652, 0, 0.5088], ["Br", "1b", 0.9966, 0.5, 0.0268]], "relaxed_in": "r²SCAN+rVV10", "before_relaxation": {"source": "a calculated one from the Alexandria database", "space_group": "Pm", "cell": {"a": 6.16, "b": 6.135, "c": 6.2, "beta": 95.46}, "sites": [["Pb", "1a", 0, 0, 0], ["C", "1b", 0.4087, 0.5, 0.6052], ["P", "1b", 0.6033, 0.5, 0.408], ["H", "1b", 0.2445, 0.5, 0.5193], ["H", "1b", 0.8161, 0.5, 0.5107], ["H", "2c", 0.4319, 0.3533, 0.7063], ["H", "2c", 0.5767, 0.3134, 0.274], ["Br", "1a", 0.4902, 0, 0.0042], ["Br", "1a", 0.9527, 0, 0.5358], ["Br", "1b", 0.9964, 0.5, 0.0427]]}}, "notes_on_the_results": {"notes": ["Through its 6 Br, Pb shares corners with 6 Pb (Pb–Br–Pb 172 to 175°). That count leaves out C and P.", "The crystal's strongest bonds, judged by their lengths, formed layers before its relaxation, and now form a three-dimensional network. A bond that joins them, Pb–Br, has shortened from 3.36 to 3.08 Å.", "The formation energy is relative to fcc Pb, graphite, black P (measured enthalpies usually start from red P or else from white P, which lies higher), H₂ molecules and solid Br₂.", "No moments survive from a start with parallel spins.", "The band gap is direct, at the zone-boundary point k = (0.5, 0.5, −0.5). Here k is in the reciprocal axes of the conventional cell."]}, "run_times": {"relaxation_and_ground_state": ["The learned potential PET-MAD, first guess at the structure, which DFT may not use (12 atoms): 13 s on 4 vCPUs (AMD EPYC).", "r²SCAN+rVV10 single point, 2 runs (12 atoms): 14 s (36 k-points) and 19 s (48 k-points, spin-polarised) on 4 vCPUs (Intel Xeon).", "r²SCAN+rVV10 relaxation, 2 runs (12 atoms): 20 s (48 k-points, 9 steps) and 22 s (168 k-points, 5 steps) on 16 vCPUs (Intel Xeon).", "r²SCAN+rVV10 single point with band energies (12 atoms, 48 k-points, bands at 115 k-points): 8 s on 16 vCPUs (Intel Xeon).", "r²SCAN+rVV10 single point with band energies (12 atoms, 48 k-points, bands at 5 k-points): 13 s on 4 vCPUs (Intel Xeon).", "r²SCAN+rVV10+SOC single point with band energies, 2 runs (12 atoms, 36 k-points): 8 s (bands at 11 k-points) and 12 s (with a search for the band edges over many further k-points) on 16 vCPUs (Intel Xeon).", "Together these used 23 vCPU-minutes."]}}